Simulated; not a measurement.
{"formula": "Ti2FeNiSb2", "space_group": "I-42d", "property": "electric field gradients and quadrupole couplings", "method": {"name": "r²SCAN", "program": "our DFT code", "known_error": "In our tests on 74 crystals, 83 quadrupole couplings of various elements lay typically 10% from the measured ones, and within 25% four times in five, though small ones can be far off."}, "notes": ["The gradients are for atoms at rest. Vzz is the tensor's principal value of largest size. A coupling is the size of eQVzz/h, for the isotope's tabulated quadrupole moment Q (Stone, IAEA, INDC(NDS)-0833, 2021).", "Spin–orbit coupling is left out, which can move the gradients at and beside Sb. In our tests it moved some heavy elements' by next to nothing, and Bi's in Bi₂Se₃ by over half.", "The gradient at Ni is less sure than the known error says. In our repeats of gradients over 0.3 × 10²¹ V/m² that passed our other checks, our DFT code's and VASP's sizes differed by over a quarter at 17 of 48 sites of Ni and 12 of 44 of Ir, against 4% of all others."], "caution": "Some of these results are doubtful; see the notes after them.", "structure": {"cell": {"a": 5.883, "c": 11.745}, "sites": [["Ti", "8d", 0.2393, 0.25, 0.125], ["Fe", "4a", 0, 0, 0], ["Ni", "4b", 0, 0, 0.5], ["Sb", "8d", 0.7497, 0.25, 0.125]], "relaxed_in": "r²SCAN", "starting_structure": "a calculated one from the Open Quantum Materials Database"}, "values": {"sites": {"Ti": {"Vzz_1e21_V_per_m2": -1.98, "asymmetry": 0.87, "isotope": "49Ti", "quadrupole_coupling_size_MHz": 11.8, "highest_NQR_line_MHz": 2.33}, "Fe": {"Vzz_1e21_V_per_m2": 0.52, "asymmetry": 0.0}, "Ni": {"Vzz_1e21_V_per_m2": -0.5, "asymmetry": 0.0, "isotope": "61Ni", "quadrupole_coupling_size_MHz": 1.94, "highest_NQR_line_MHz": 0.971}, "Sb": {"Vzz_1e21_V_per_m2": -4.08, "asymmetry": 0.9, "Vzz_axis": "at 35° to its shortest bond (to Fe)", "isotope": "121Sb", "quadrupole_coupling_size_MHz": 53.6, "highest_NQR_line_MHz": 14.4}}}, "ground_state": {"method": "r²SCAN", "program": "our DFT code", "energy_above_hull_meV_per_atom": 0, "magnetic_order": "none"}, "notes_on_the_results": {"notes": ["By Löwdin's projections, Sb's p orbital along the axis of Vzz holds 1.29 electrons, and the two across it 1.29 each on average. These counts move charge from anions to cations, so they compare only between sites with like neighbours, and to about 0.03 electron. In our tests an imbalance of under 0.2 electron followed the gradient poorly.", "Where the asymmetry is near 1, Vzz's sign and axis say little.", "The remaining notes are on the crystal's structure and ground state.", "Without spin–orbit coupling, a narrow gap in r²SCAN of a compound of Sb, Te, Hg or Tl can be too wide as well as too narrow."]}, "run_times": {"this_property": ["Our DFT code, r²SCAN single point with electric field gradients (12 atoms, 200 k-points): 30 s on 4 vCPUs (AMD EPYC).", "Our DFT code, r²SCAN single point (12 atoms, 200 k-points): 33 s on 4 vCPUs (AMD EPYC).", "Together these used 4.2 vCPU-minutes."]}}